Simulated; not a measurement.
{"formula": "CoRhGe2", "space_group": "Pmc2_1", "property": "plasma frequency and Fermi velocity", "method": {"name": "r²SCAN", "program": "The DFT code and BoltzTraP2 26.3.1", "known_error": "In our tests on 28 metals, its plasma frequencies missed the measured ones by 13% in the median and were mostly too high, most of all in the magnets Fe and FeSn, at 1.7 and 2.6 times the measured."}, "notes": ["BoltzTraP2 interpolated the bands from 429 irreducible k-points. The sums over the Fermi surface are at 300 K, without spin–orbit coupling. The plasma frequency is Drude's, unscreened. All electrons are taken to have one mean free path λ, which isn't calculated. Correlations that make electrons heavier are left out.", "These are the figures of the magnetic order that is given, and can change much with that order.", "The remaining notes are on the crystal's structure and ground state.", "r²SCAN puts the magnetic metals Cr, Fe and Co too low in energy beside many of their compounds, so one that has been made can seem unstable, most of all where that element is among its competing phases.", "r²SCAN can give a metal moments that are too large, or that the real one lacks, and can choose the wrong order."], "caution": "Some of these results are doubtful; see the notes after them.", "structure": {"cell": {"a": 3.159, "b": 6.344, "c": 5.602}, "sites": [["Co", "2a", 0, 0.0449, 0], ["Rh", "2b", 0.5, 0.4452, 0.0042], ["Ge", "2a", 0, 0.3009, 0.3118], ["Ge", "2b", 0.5, 0.1759, 0.6971]], "relaxed_in": "r²SCAN", "starting_structure": "a calculated one from the Open Quantum Materials Database"}, "values": {"plasma_frequency_eV": 1.25, "rms_fermi_velocity_1e5_m_per_s": 1.98, "resistivity_times_mean_free_path_1e-16_ohm_m2": 68.2, "lowest_plasma_frequency_eV": 0.8, "highest_plasma_frequency_eV": 1.66, "resistivity_times_mean_free_path_along_best_axis_1e-16_ohm_m2": 40.6, "resistivity_times_mean_free_path_along_worst_axis_1e-16_ohm_m2": 119}, "ground_state": {"method": "r²SCAN", "program": "dft", "energy_above_hull_meV_per_atom": 25, "magnetic_order": "antiferromagnetic"}, "notes_on_the_results": {"notes": ["The plasma frequency is 1.66 eV along a, 1.13 along b and 0.80 along c, with a root mean square of 1.25. On their own k-mesh, these sums have 0.21 states per eV and atom at the Fermi level.", "The resistivity times λ is 40.6 × 10⁻¹⁶ Ω m² along a, 91.2 along b and 119 along c, with a harmonic mean of 68.2.", "In this method it has few carriers, whose number rests on a slight overlap of the bands, so these figures are only rough."]}, "run_times": {"this_property": ["r²SCAN single point with band energies, 5 runs (16 atoms, 396 k-points, spin-polarised): from 44 s (bands at 72 k-points) to 2.0 min (bands at 320 k-points) on 16 vCPUs (AMD EPYC), summing to 7.5 min.", "BoltzTraP2, band interpolation and Boltzmann transport, 3 runs (16 atoms): from 4 s (12 bands, 72 irreducible k-points) to 4 s (14 bands, 429 irreducible k-points) on 4 vCPUs (AMD EPYC), summing to 12 s.", "Together these used 2.0 vCPU-hours."]}}